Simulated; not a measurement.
{"formula": "Sr5Zn2Al", "space_group": "I4/mcm", "property": "orbital make-up of the electronic states", "method": {"name": "r²SCAN, with Löwdin's projections of the states", "program": "our DFT code", "known_error": "In our tests on 61 crystals, our DFT code and VASP agreed within 0.05 eV on a centre and 1 point on a share nine times in ten, but another choice of orbitals often changes a share by 10 to 60% of itself, and typically moves a centre by 0.1 eV, or by 0.3 for an early metal's d and 0.7 for a metal's p."}, "notes": ["Our DFT code projects the states on free atoms' orbitals, made orthogonal by Löwdin's method, and our own script averages over energy, so counts and shares are approximate.", "A shell's centre is the mean energy of the middle 80% of its filled states, over all its element's atoms, and its marks are the means around their 10% and 90% points. Its count includes its share of the bonds, so a formally empty shell has one too.", "In our tests against measurement (in arXiv:1505.05245 and arXiv:2007.11150), r²SCAN put the d states of Zn and Cd 1.6 to 3.2 eV too high.", "Energies are from the Fermi level, and states are counted down to −17 eV. A shell may have gaps between its marks, so its centre is a mean and needn't be a level. Weight in a distant band can pull a mark far out, and the centre too.", "Densities of states are of both spins, and are converged to about 5%, except beside narrow peaks and in dips. Those at the Fermi level are averaged over about 0.1 eV, so beside a steep edge they take in its tail.", "The rest of the states lies in shells that aren't named, such as most elements' outer s, or in no orbital, as between the atoms. Most metals' empty p shells aren't projected on, so their neighbours' counts and shares take in part of that weight.", "The empty d shell of Sr is projected on for the shares, and not for the counts.", "The d shell of Sr is wide enough to take in part of the neighbours' states, so its weight at the Fermi level can be too high."], "caution": "The crystal's structure or ground state is in some doubt; see the notes after the results.", "structure": {"cell": {"a": 8.281, "c": 16.996}, "sites": [["Sr", "4c", 0, 0, 0], ["Sr", "16l", 0.1806, 0.6806, 0.1468], ["Zn", "8h", 0.3963, 0.8963, 0], ["Al", "4a", 0, 0, 0.25]], "relaxed_in": "r²SCAN", "starting_structure": "a calculated one from the Alexandria database"}, "values": {"filled_shells": {"Zn 3d": {"electrons_per_atom": 10.0, "centre_eV": -7.28, "lower_mark_eV": -7.6, "upper_mark_eV": -7.0}, "Al 3p": {"electrons_per_atom": 3.7, "centre_eV": -0.83, "lower_mark_eV": -1.9, "upper_mark_eV": -0.2}}, "states_at_the_fermi_level_per_eV_per_atom": 0.59, "mean_states_per_eV_per_atom_in_ranges_from_the_fermi_level": {"−1.5 to 0 eV": 0.69, "−0.3 to 0 eV": 0.85, "0 to 0.3 eV": 0.83, "0 to 1.5 eV": 0.93}, "shares_at_the_fermi_level_percent": {"Sr 4d": 58, "Al 3p": 12, "the rest": 30}, "states_at_the_fermi_level_per_eV_per_atom_of_its_element": {"Sr 4d": 0.55, "Zn 3d": 0.005, "Al 3p": 0.54}}, "ground_state": {"method": "r²SCAN", "program": "our DFT code", "energy_above_hull_meV_per_atom": 12, "magnetic_order": "ferromagnetic", "kind_of_order_is_decided_in_this_method": false}, "notes_on_the_results": {"notes": ["Within 1.5 eV of the Fermi level the density of states, per eV and atom and averaged over about 0.1 eV, is highest (1.32) at +1.30 eV. Within 1.5 eV of the Fermi level it is lowest (0.54) at −0.75 eV.", "The remaining notes are on the crystal's structure and ground state.", "The magnetic order is undecided, since no order with opposed spins was tried. DFT often gives a metal weak moments that the real one lacks, so this one's may not be real."]}, "run_times": {"this_property": ["Our DFT code, r²SCAN single point with density of states, 6 runs (16 atoms, 9×9×9 k-mesh for the density of states, spin-polarised): from 88 s to 2.4 min (both of those: 5×5×5 k-mesh) on 16 vCPUs (AMD EPYC), summing to 12 min.", "Of these, the runs added for the analysis of the shells (methods run: r²SCAN) used 99 vCPU-minutes.", "Of these, the runs added for the analysis of the Fermi level (methods run: r²SCAN) used 96 vCPU-minutes.", "A calculation may also rest on runs that weren't added for it."]}}